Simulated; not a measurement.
{"formula": "MgCl2", "space_group": "P-3m1", "property": "one free layer's structure and bands, and the energy to peel it off the crystal", "method": {"name": "r²SCAN+rVV10, with HSE06 for the gap that is marked so", "program": "dft", "known_error": "In our tests its exfoliation energies lay within the wide scatter of measurements for three crystals and 35% under the one measurement for a fourth, the gaps of 11 monolayers were on average a fifth narrower than tunnelling spectra give on a substrate (which itself narrows them), and the ionisation energies of three dichalcogenides were within 0.15 eV of the usual values on a substrate, so that with the narrow gaps their affinities came out 0.4 to 0.6 eV too large, while wide-gap BN's ionisation energy was 1.5 eV too small. Those tests were all without HSE06."}, "notes": ["The layer's values leave out spin–orbit coupling.", "The shortest contact between the crystal's layers is Cl–Cl.", "The layer was relaxed with about 14 Å of vacuum between its images, keeping its symmetry, and wasn't tested for distortions or unstable vibrations. Its cell is converged to about 0.3% by its stress, with any steps made between relaxations in fixed cells.", "The space group and the ground state are the bulk crystal's, as are the sizes of the errors in the later notes, though their warnings about the method hold for the layer too.", "The remaining notes are on the crystal's structure and ground state.", "The gap of a halide in r²SCAN+rVV10 is typically 25 to 35% too narrow, by our tests."], "caution": "Some of these results are doubtful; see the notes after them.", "values": {"exfoliation_energy_meV_per_Å2": 11.2, "exfoliation_energy_meV_per_atom": 42, "layer_band_gap_eV": 7.03, "layer_gap_is_direct": true, "layer_valence_top_at": "Γ", "layer_conduction_bottom_at": "Γ", "layer_band_gap_hse06_eV": 7.5, "layer_ionisation_energy_eV": 8.64, "layer_electron_affinity_eV": 1.62, "layer_magnetic_order": "none", "layer_thickness_between_outermost_nuclei_Å": 2.74, "layer_strain_when_freed_percent": 0.0, "layer_spacing_in_the_crystal_Å": 5.83, "shortest_contact_between_layers_Å": 3.73}, "structure": {"free_layer": {"layer_group_in_its_standard_setting": "p-3m1", "cell": {"a": 3.622, "b": 3.622, "gamma": 120.0}, "columns": ["element", "x", "y", "height_Å"], "atoms": [["Mg", 0.0, 0.0, 0.0], ["Cl", 0.3333, 0.6667, -1.37], ["Cl", 0.6667, 0.3333, 1.37]], "relaxed_in": "r²SCAN+rVV10"}, "bulk_crystal": {"cell": {"a": 3.622, "c": 5.83}, "sites": [["Mg", "1a", 0, 0, 0], ["Cl", "2d", "1/3", "2/3", 0.2347]], "relaxed_in": "r²SCAN+rVV10", "starting_structure": "a measured one from the Crystallography Open Database"}}, "ground_state": {"method": "r²SCAN+rVV10", "program": "dft", "energy_above_hull_meV_per_atom": 0, "magnetic_order": "none"}, "notes_on_the_results": {"notes": ["Where the edges lie is less sure than the gap, since other valleys may come close.", "In HSE06, by the DFT code, at the same positions and without spin–orbit coupling, the layer's gap is 7.50 eV, direct or nearly so. The crystal's gap in HSE06 is 6.95 eV."]}, "run_times": {"this_property": ["r²SCAN+rVV10 single point, 6 runs (3 atoms): from 4 s to 6 s (both of those: 245 k-points) on 4 vCPUs (AMD EPYC), summing to 30 s.", "r²SCAN+rVV10 relaxation in a fixed cell (3 atoms, 49 k-points, cell with vacuum, 3 steps): 6 s on 4 vCPUs (AMD EPYC).", "r²SCAN+rVV10 single point with band energies, 2 runs (3 atoms, 49 k-points, cell with vacuum): 6 s (bands at 6 k-points) and 8 s (bands at 38 k-points) on 4 vCPUs (AMD EPYC).", "HSE06 single point with band energies (3 atoms, 36 k-points, bands at 1 k-point, cell with vacuum): 7 s on 16 vCPUs (AMD EPYC).", "HSE06 single point (3 atoms, 100 k-points): 6 s on 16 vCPUs (AMD EPYC).", "Together these used 6.8 vCPU-minutes."]}}